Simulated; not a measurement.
{"formula": "C10H12CoN6O6", "space_group": "C2/c", "property": "orbital make-up of the electronic states", "method": {"name": "r²SCAN+rVV10, with Löwdin's projections of the states", "program": "our DFT code", "known_error": "In our tests on 61 crystals, our DFT code and VASP agreed within 0.05 eV on a centre and 1 point on a share nine times in ten, but another choice of orbitals often changes a share by 10 to 60% of itself, and typically moves a centre by 0.1 eV, or by 0.3 for an early metal's d and 0.7 for a metal's p."}, "notes": ["Our DFT code projects the states on free atoms' orbitals, made orthogonal by Löwdin's method, and our own script averages over energy, so counts and shares are approximate.", "A shell's centre is the mean energy of the middle 80% of its filled states, over all its element's atoms, and its marks are the means around their 10% and 90% points. Its count includes its share of the bonds, so a formally empty shell has one too.", "What a shell has below the lowest energy that is counted, as in the 2s bands of N, O and F, is left out, so its count can be short.", "Energies are from the valence-band top, and states are counted down to −12 eV. A shell may have gaps between its marks, so its centre is a mean and needn't be a level. Weight in a distant band can pull a mark far out, and the centre too.", "The shares of the highest filled and the lowest empty state are means over any states that are degenerate with them. Those within 0.3 eV can differ, since a flatter band nearby can outweigh that state.", "The rest of the states lies in shells that aren't named, such as most elements' outer s, or in no orbital, as between the atoms. Most metals' empty p shells aren't projected on, so their neighbours' counts and shares take in part of that weight.", "The remaining notes are on the crystal's structure and ground state.", "Without a U, the gap in r²SCAN+rVV10 of a compound with moments on an open d shell can be several times too narrow.", "r²SCAN+rVV10 can choose the wrong magnetic order, or give one to a crystal that really has none."], "caution": "The crystal's structure or ground state is in some doubt; see the notes after the results.", "structure": {"cell": {"a": 7.653, "b": 12.548, "c": 13.447, "beta": 90.64}, "sites": [["Co", "4e", 0, 0.2032, 0.25], ["C", "8f", 0.0139, 0.2377, 0.5722], ["C", "8f", 0.044, 0.2559, 0.4721], ["C", "8f", 0.1403, 0.1168, 0.0681], ["C", "8f", 0.1654, 0.0959, 0.965], ["C", "8f", 0.2273, 0.0564, 0.1502], ["O", "8f", 0.186, 0.082, 0.2381], ["O", "8f", 0.1644, 0.4851, 0.3718], ["O", "8f", 0.1947, 0.3137, 0.2632], ["N", "8f", 0.0344, 0.195, 0.0965], ["N", "8f", 0.0882, 0.1595, 0.8961], ["N", "8f", 0.2359, 0.4842, 0.0673], ["H", "8f", 0.0742, 0.2877, 0.629], ["H", "8f", 0.1281, 0.3188, 0.4461], ["H", "8f", 0.174, 0.3829, 0.2971], ["H", "8f", 0.1688, 0.4743, 0.5151], ["H", "8f", 0.2351, 0.5041, 0.1406], ["H", "8f", 0.2168, 0.1743, 0.7888]], "relaxed_in": "r²SCAN+rVV10", "starting_structure": "a measured one from the Crystallography Open Database"}, "values": {"filled_shells": {"Co 3d": {"electrons_per_atom": 7.2, "centre_eV": -1.77, "lower_mark_eV": -5.1, "upper_mark_eV": 0.0}, "C 2p": {"electrons_per_atom": 2.2, "centre_eV": -6.32, "lower_mark_eV": -9.8, "upper_mark_eV": -1.9}, "O 2p": {"electrons_per_atom": 4.8, "centre_eV": -4.57, "lower_mark_eV": -8.5, "upper_mark_eV": -2.0}, "N 2p": {"electrons_per_atom": 3.5, "centre_eV": -5.45, "lower_mark_eV": -9.5, "upper_mark_eV": -1.6}, "H 1s": {"electrons_per_atom": 0.5, "centre_eV": -7.68, "lower_mark_eV": -9.7, "upper_mark_eV": -4.8}}, "shares_within_0.3_eV_of_the_valence_band_top_percent": {"Co 3d": 77, "N 2p": 8, "O 2p": 7, "C 2p": 4, "H 1s": 1, "the rest": 4}, "shares_within_0.3_eV_of_the_conduction_band_bottom_percent": {"C 2p": 42, "N 2p": 41, "O 2p": 9, "Co 3d": 4, "H 1s": 1, "the rest": 4}, "shares_of_the_highest_filled_state_percent": {"Co 3d": 88, "O 2p": 5, "C 2p": 3, "N 2p": 2, "the rest": 1}, "shares_of_the_lowest_empty_state_percent": {"C 2p": 43, "N 2p": 40, "O 2p": 10, "Co 3d": 1, "H 1s": 1, "the rest": 4}, "other_spins_edge_below_the_valence_band_top_eV": 0.2, "other_spins_edge_above_the_conduction_band_bottom_eV": 0.05, "top_and_bottom_have_opposite_spins": true}, "ground_state": {"method": "r²SCAN+rVV10", "program": "our DFT code", "energy_above_hull_meV_per_atom": 140, "magnetic_order": "ferromagnetic", "kind_of_order_is_decided_in_this_method": false}, "notes_on_the_results": {"notes": ["The remaining notes are on the crystal's structure and ground state.", "Its volume ends 6% smaller than in the measured structure from which it began. The calculation leaves out thermal and zero-point expansion.", "The magnetic order is undecided, since the lowest states are too close to rank with confidence. The spins lie 7.3 Å or more apart and hardly couple, so they would be paramagnetic at all but the lowest temperatures."]}, "run_times": {"this_property": ["Our DFT code, r²SCAN+rVV10 single point with density of states (70 atoms, 48 k-points, 405-point k-mesh for the density of states, spin-polarised): 8.9 min on 16 vCPUs (Intel Xeon)."]}}